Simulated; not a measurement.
{"formula": "CuPN2", "space_group": "I-42d", "property": "point defect", "of": {"defect": "Zn on Cu's site"}, "method": {"name": "r²SCAN supercell at one k-point, searched from several starting structures in PBEsol, corrected for its size, and set against HSE06's band edges", "program": "VASP 6.6.1, with our DFT code for the band edges and the permittivity, and pydefect 0.10.1 for the correction", "known_error": "Twenty donors' levels were 0.15 eV from measured ones on average, but the seven deeper than 0.1 eV were 0.4 off and the worst 1.4; formation energies were 0.5 eV off for Schottky and Frenkel pairs, nearly all in halides, and a like calculation of neutral oxygen vacancies was 0.8 eV off."}, "notes": ["Charges from +1 to −1 were calculated, in a supercell of 96 atoms whose images lie 9.9 Å apart. There, at one mean-value k-point, away from Γ, VASP relaxed seven defect structures with PBEsol, and then, with r²SCAN, the best at each charge that the defect held. A relaxation stops, often at its first step in the second functional, once it is predicted to gain under 4 meV more in the first or 8 meV in the second, and that gain is counted. One that runs out of steps may have up to 50 meV left. The size correction (after Kumagai and Oba) uses a static permittivity of 10.3 to 10.4 by axis.", "Aligned by the mean electrostatic potential, HSE06's valence-band top lies 1.15 eV below r²SCAN's, and its conduction-band bottom 0.01 eV below r²SCAN's, whose gap is 2.14 eV with the supercell's settings. Unless it is said below, a deep level stays put while those edges move, so its depth changes by that edge's shift.", "The remaining notes are on the crystal's structure and ground state.", "The gap in r²SCAN is typically 20 to 30% too narrow, by our tests."], "caution": "Some of these results are doubtful; see the notes after them.", "structure": {"cell": {"a": 4.461, "c": 7.692}, "sites": [["Cu", "4a", 0, 0, 0], ["P", "4b", 0, 0, 0.5], ["N", "8d", 0.3341, 0.25, 0.125]], "relaxed_in": "r²SCAN", "starting_structure": "a calculated one from the Materials Project"}, "values": {"host_band_gap_eV": 3.29, "stable_charges": [1, 0], "transition_levels": [{"charges": "+1/0", "above_valence_band_eV": 3.23, "below_conduction_band_eV": 0.05, "kind": "shallow donor"}], "formation_energy_with_fermi_level_at_valence_band_top_eV": {"+1": -0.2, "0": 3.03}, "formation_energy_with_fermi_level_in_mid_gap_eV": 1.44, "growth_for_these_energies": {"chemical_potentials_from_elements_at_0_K_eV": {"Zn": -1.74, "Cu": 0.0}, "in_equilibrium_with": ["the phases into which the crystal would decompose, in its place", "elemental Cu", "solid P₃N₅ from the Materials Project", "solid ZnP₂N₄ (structure by analogy)"]}}, "ground_state": {"method": "r²SCAN", "program": "our DFT code", "energy_above_hull_meV_per_atom": 16, "magnetic_order": "none"}, "notes_on_the_results": {"notes": ["The level (+1/0) is shallow: no deeper state of its electron was found by a search that began in PBEsol, and a hydrogen-like model with a calculated band mass of 0.41 free-electron masses binds it by roughly 0.052 eV.", "At a charge of +1, it has 4 N at 2.08 Å, where Cu had 4 N at 2.09 Å.", "By these energies the crystal can't form from N₂ at 1000 K and 1 bar (−1.03 eV for N), so, of the growths that its competing phases allow, the one that needs the least of that gas is taken, whether or not it is the best. These energies put the crystal 14 meV per atom above its competing phases of other formulas, which is within the functional's error, so it is taken as level with them, which narrows the chemical potentials' range or fixes them.", "At a charge of −1 the extra electrons spread widely from each of the search's usual starting structures that settled in PBEsol, whose conduction band lies too low. So two distorted starting structures were relaxed again at a k-point where that band lies 0.70 eV higher. The lowest structure that kept those electrons localised was relaxed in r²SCAN at the usual k-point, and kept them there too.", "With the Fermi level at the valence-band top, the formation energy is 6.79 eV at a charge of −1. By these runs that charge is never stable, and in a larger cell the defect may not keep it.", "With the Fermi level less than 0.20 eV above the valence-band top its energy is below zero, so it would form until it had pushed the Fermi level back.", "Only the nearest neighbours are listed, so longer bonds may be left out. HSE06 often makes so wide a gap too narrow, by a few tenths of an eV or, in the widest, by over 2 eV, so levels may lie further from one edge or both than is given, and one just inside the true gap may be missed. The edges' error also passes into the formation energies of charged states, and of those with a shallow or localised carrier."]}, "run_times": {"this_property": ["Our DFT code, r²SCAN single point (8 atoms, 5×5×5 k-mesh): 5 s on 4 vCPUs (AMD EPYC).", "Our DFT code, HSE06 single point with band energies (8 atoms, 5×5×5 k-mesh, bands at 2 k-points): 12 s on 16 vCPUs (AMD EPYC).", "Our DFT code, r²SCAN single point with band energies (8 atoms, 245 k-points, bands at 4 k-points): 7 s on 4 vCPUs (AMD EPYC).", "Our DFT code, r²SCAN DFPT Γ-point phonons, permittivity and Born charges with their ground state (8 atoms, 200 k-points, further k-points of its own for the field's response): 14 s on 16 vCPUs (AMD EPYC).", "pydefect, finite-size charge corrections, 10 runs: 2 to 5 s each on 4 vCPUs (AMD EPYC), summing to 35 s.", "Its runs, timed or not, include those on the perfect crystal, and any on an element, but not those behind its hull of competing phases."]}}